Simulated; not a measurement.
{"formula": "InP", "space_group": "P6_3mc", "property": "point defect", "of": {"defect": "Mg on In's site"}, "method": {"name": "HSE06 supercell at one k-point, with the atoms held where r²SCAN+rVV10 left them after a search in PBEsol, and corrected for its size", "program": "VASP 6.6.1, with our DFT code for the band gap and the permittivities, and pydefect 0.10.1 for the correction", "known_error": "Only two deep acceptors' levels were checked, which were 0.06 and 0.13 eV deeper than measured."}, "notes": ["Charges from +1 to −1 were calculated, in a supercell of 48 atoms whose images lie 10.8 Å apart. There, at one mean-value k-point, away from Γ, VASP relaxed eight defect structures with PBEsol, and then, with r²SCAN+rVV10, the best at each charge that the defect held. A relaxation stops, often at its first step in the second functional, once it is predicted to gain under 4 meV more in the first or 8 meV in the second, and that gain is counted. One that runs out of steps may have up to 50 meV left. The size correction (after Kumagai and Oba) uses a static permittivity of 11.8 to 12.5 by axis.", "Only the nearest neighbours are listed, so longer bonds may be left out.", "A shallow level's depth isn't the hybrid's own, since the model takes its mass and permittivity from the study in r²SCAN.", "The remaining notes are on the crystal's structure and ground state.", "The gap in r²SCAN+rVV10 is typically 20 to 30% too narrow, by our tests."], "caution": "Some of these results are doubtful; see the notes after them.", "values": {"host_band_gap_eV": 1.48, "stable_charges": [0, -1], "transition_levels": [{"charges": "0/-1", "above_valence_band_eV": 0.06, "below_conduction_band_eV": 1.42, "kind": "shallow acceptor"}]}, "measured": ["Measured on InP (F-43m): defect level above the valence band 41 meV (for Mg, shallow acceptor, cation site).", "Measured on InP (F-43m): defect level above the valence band 41 meV (for Mg, shallow acceptor).", "Measured on InP (F-43m): defect level above the valence band 0.041 eV (for Mg, shallow acceptor).", "Measured on InP (F-43m): defect level above the valence band 41 meV, or 0.041 eV (for Mg, shallow acceptor, cation site)."], "structure": {"cell": {"a": 4.155, "c": 6.82}, "sites": [["In", "2b", "1/3", "2/3", 0], ["P", "2b", "1/3", "2/3", 0.3745]], "relaxed_in": "r²SCAN+rVV10", "starting_structure": "a calculated one from the Open Quantum Materials Database"}, "ground_state": {"method": "r²SCAN+rVV10", "program": "our DFT code", "energy_above_hull_meV_per_atom": 0, "magnetic_order": "none"}, "notes_on_the_results": {"notes": ["VASP then ran HSE06 on two of the defect's structures and on the perfect cell, with the atoms held. Those are the states that were stable in r²SCAN or might become so, and the hybrid hasn't tested any other charge. The valence-band top is the perfect cell's highest level, moved by r²SCAN's step from its k-point to the true top, and the gap of 1.5 eV is HSE06's by our DFT code.", "As the Fermi level rises through the gap, the defect's charge goes from 0 to −1. (0/−1) is shallow: no deeper state of its hole was found, and a hydrogen-like model with a calculated band mass of 0.63 free-electron masses binds it by roughly 0.06 eV. No positive state was found to be stable in the gap.", "Counting from the valence-band top, the study from r²SCAN+rVV10's energies, in the same gap, has (0/−1) shallow, about 0.06 eV from the valence-band top by a hydrogen-like model.", "At a charge of −1, it has 4 P at 2.50 Å, where In had 4 P at 2.55 Å.", "In HSE06 some of the charge is in a band at a charge of 0, so that state is left out.", "These further numbers aren't settled. A state at a charge of 0 isn't counted, since some of the charge is in a band. If it is counted, then by HSE06's own states, at 0 and −1, (0/−1) lies 0.02 eV above the valence-band top. The energy of so spread a hole depends on the cell. At its one k-point, the perfect crystal's highest filled level lies 0.28 eV below the valence-band top, and the hole gains up to 0.11 eV by exchange with itself.", "Another form of this crystal is 5 meV per atom lower, so this one may be unstable to a distortion that this supercell can't hold."]}, "run_times": {"this_property": ["Our DFT code, r²SCAN single point, 2 runs (4 atoms): 5 s (144 k-points) and 6 s (486 k-points) on 4 vCPUs (AMD EPYC).", "Our DFT code, r²SCAN single point with band energies, 3 runs (4 atoms): from 6 s (245 k-points, bands at 4 k-points) to 9 s (144 k-points, bands at 3 k-points) on 4 vCPUs, summing to 23 s.", "Our DFT code, HSE06 single point (4 atoms, 196 k-points): 13 s on 16 vCPUs (AMD EPYC).", "Our DFT code, r²SCAN DFPT Γ-point phonons, permittivity and Born charges with their ground state (4 atoms, 320 k-points, 847-point k-mesh for the density and further k-points of its own for the field's response): 73 s on 4 vCPUs (AMD EPYC).", "pydefect, finite-size charge corrections, 8 runs: 2 to 3 s each on 4 vCPUs, summing to 20 s.", "Its runs, timed or not, include those on the perfect crystal, and the semilocal search for the defect's structures."]}}